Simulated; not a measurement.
{"material": "amorphous SiO₂/largely crystalline HfO₂ with an oxide layer of 50% Hg and 50% La", "family": "dipole layers between amorphous silica and largely crystalline hafnia", "design": {"dopant": "La", "codopant": "Hg", "share": 50}, "added_cations_1e14_per_cm2": {"Hg": 3.63, "La": 3.63}, "method": "Learned potentials made this structure. NEP89 quenched the two films, and PET-MAD relaxed them, and then, with every mass set to 25 u, melted the middle of the stack at 5000 K, held it at 3200 K for 4.5 ps, cooled it to 1400 K in 9 ps and then to 100 K, and relaxed it. r²SCAN at 500 eV (PAW, Γ point, dipole correction) then relaxed it for up to 12 steps, towards 0.12 eV/Å. Atoms tagged 0 stayed where the potentials put them, and those tagged 2 moved as one body. The undoped stacks' and crystalline oxides' values were calculated beforehand in the DFT code, with the same PAW files. A threshold shift is the vacuum step of a blank, which is the same stack with a layer of HfO₂, less this stack's.", "check_against_measurements": "This method missed its check: for six elements, differences between mean shifts were 0.32 V off, where 0.25 was allowed and predicting no change gives 0.44. That supports a large change's direction, and not its size. The other quantities are unchecked. No measured shift was compared for Hg.", "limits": "There is no silicon channel, gate metal or fixed charge, and the layer was put at the interface by hand. The potentials have no explicit long-range electrostatics. PET-MAD's energies favour large dipoles more than r²SCAN's do, so it probably exaggerates differences between layers. The slab's free faces can set its gap. The melt's height is fixed by an assumed volume for each oxide, which the added thickness mostly repeats.", "note": "This is one small glass. Its step scatters from glass to glass by 0.6 to 1.2 V, depending on the layer, so only the mean of many is a prediction. A state's shares are as the DFT code divides it among the atoms, and another division would give other shares.", "zero_of_the_shifts": "The blank only adds HfO₂ to HfO₂, which should shift nothing, yet its vacuum step lies 0.26 ± 0.05 V from that of the stack with no layer, for an unknown cause. So the zero of these shifts is unsure by about that much, and those from the blank were mostly more negative than the measured ones.", "r2SCAN": {"vacuum_step_hafnia_less_silica_eV": 0.624, "slab_gap_eV": 2.005, "highest_filled_state_shares": {"Si": 0.0, "O": 0.96, "Hf": 0.04, "La": 0.0, "Hg": 0.0}, "lowest_empty_state_shares": {"Si": 0.02, "O": 0.53, "Hf": 0.03, "La": 0.05, "Hg": 0.38}, "threshold_shift_V": -1.585, "largest_force_left_eV_per_angstrom": 2.347, "dopants": {"Hg": {"effective_coordination_number": 2.15, "oxygen_bond_angstrom": 2.035, "share_of_its_oxygens_on_Si": 0.25, "share_of_its_oxygens_on_Hf": 0.62}, "La": {"effective_coordination_number": 5.24, "oxygen_bond_angstrom": 2.434, "share_of_its_oxygens_on_Si": 0.32, "share_of_its_oxygens_on_Hf": 0.63}}, "Si_O_Si_bridges": 45, "oxygens_on_one_Si": 6, "O_O_bonds": 0}, "structure_from_the_learned_potentials": {"cell_angstrom": [10.5, 10.5, 29.0], "elements": "Si O Si O O Si Si O Si O O O O Si O Si O O O O Si O Si O O Si Si Si O O O O Si O O Si O O O Si O O O Si O Si O O O O O O O Si Si O O O O O O O Si Si Si O Si O O Si O O Hf Hf Hf Hf Hf O O O Hf Hf O Hf Hf O O O O O O Hf O O O O O O Hf Hf O Hf O O O O O O Hf O O O Hf O Hf O Hf Hf O O O O O Hf O Hf O O O O O Hf Hf O Hf Hf O O O O O O O O La Hg O O O La O Hg O O La O O O Hg Hg O La", "tags": "111100101001000000000101111000010101001010100010101100110001111111110011222122222111221121121212111112121112121222121121221212121221122121112122111111111111111111", "positions_angstrom": [[7.144, 4.766, 9.014], [4.99, 2.608, 11.772], [0.903, 1.932, 11.386], [10.254, 7.438, 12.519], [0.617, 8.298, 5.691], [5.634, 7.336, 8.372], [5.46, 4.12, 11.356], [6.863, 6.361, 8.821], [9.813, 8.527, 11.451], [8.092, 10.269, 7.768], [0.619, 5.64, 5.827], [5.032, 8.163, 9.661], [3.835, 1.949, 5.201], [0.667, 4.243, 6.657], [4.625, 6.351, 7.546], [8.202, 0.136, 6.173], [4.425, 3.103, 7.442], [7.179, 9.641, 5.361], [0.771, 4.534, 8.256], [8.822, 2.155, 8.402], [4.677, 1.736, 8.281], [5.869, 4.114, 9.781], [8.435, 2.931, 7.035], [2.648, 9.427, 9.508], [6.719, 4.618, 12.24], [3.054, 6.262, 11.643], [3.934, 1.518, 11.14], [1.352, 7.004, 6.287], [7.817, 1.752, 6.05], [5.42, 7.312, 5.2], [9.778, 3.491, 6.335], [0.25, 8.702, 10.146], [3.579, 0.453, 5.844], [9.491, 9.999, 12.147], [2.006, 3.444, 6.224], [3.862, 8.991, 10.482], [9.753, 10.49, 5.693], [1.272, 7.04, 7.921], [3.429, 7.886, 11.588], [5.799, 8.831, 5.766], [4.317, 10.412, 11.211], [2.869, 7.014, 5.739], [0.243, 1.896, 12.862], [7.788, 0.97, 8.816], [6.238, 1.427, 8.605], [0.658, 9.84, 6.189], [8.417, 4.395, 9.914], [2.009, 0.063, 5.634], [10.399, 5.916, 10.17], [0.725, 9.852, 7.798], [7.83, 0.495, 10.361], [8.202, 8.353, 11.013], [3.978, 0.544, 7.422], [3.627, 3.347, 6.047], [9.777, 4.532, 10.778], [0.776, 0.754, 10.215], [5.976, 8.555, 7.359], [4.214, 4.76, 5.448], [7.401, 4.099, 7.558], [2.377, 5.948, 13.046], [7.877, 5.712, 14.177], [3.799, 1.896, 9.591], [8.024, 4.378, 13.247], [1.139, 5.903, 9.119], [7.924, 9.946, 11.612], [4.455, 5.377, 11.596], [1.089, 9.871, 9.393], [0.339, 3.299, 10.66], [4.566, 9.791, 5.283], [4.319, 6.324, 5.943], [2.507, 1.903, 11.768], [2.412, 5.945, 10.132], [6.881, 4.384, 22.269], [9.468, 2.631, 23.367], [4.218, 9.634, 23.36], [8.116, 5.993, 16.287], [9.47, 9.631, 23.365], [8.321, 0.885, 23.793], [5.472, 6.132, 21.784], [2.75, 6.133, 21.98], [1.634, 4.384, 22.271], [3.066, 6.196, 19.747], [6.162, 0.972, 16.491], [8.899, 2.959, 19.718], [9.467, 6.13, 23.367], [5.512, 4.387, 23.744], [9.998, 9.155, 18.61], [2.409, 4.35, 20.217], [0.261, 7.886, 23.733], [9.535, 0.962, 19.718], [1.893, 2.4, 18.053], [1.634, 7.884, 22.263], [10.034, 4.513, 19.332], [8.32, 4.384, 23.795], [7.192, 6.347, 18.049], [0.261, 4.38, 23.741], [7.556, 7.948, 15.424], [1.782, 0.83, 20.12], [0.374, 4.474, 17.508], [0.478, 0.798, 18.294], [4.256, 0.895, 19.925], [6.883, 7.879, 22.265], [9.346, 4.661, 12.32], [2.747, 2.636, 21.983], [4.792, 2.904, 18.529], [1.753, 7.86, 15.94], [1.986, 6.033, 18.024], [0.223, 2.626, 21.785], [3.062, 2.52, 19.61], [8.002, 6.13, 21.973], [4.23, 7.931, 19.953], [5.468, 2.642, 21.784], [6.884, 0.884, 22.265], [2.747, 9.635, 21.972], [8.351, 9.641, 19.707], [5.51, 0.886, 23.732], [5.847, 1.03, 18.547], [3.216, 9.687, 19.61], [8.321, 7.877, 23.793], [4.75, 9.731, 18.181], [7.997, 2.636, 21.978], [3.071, 7.888, 23.79], [7.025, 0.686, 20.154], [4.218, 2.636, 23.37], [1.744, 7.855, 19.948], [1.632, 0.884, 22.266], [7.177, 8.046, 20.212], [3.071, 0.882, 23.791], [4.832, 7.479, 16.871], [0.22, 9.635, 21.78], [5.512, 7.884, 23.736], [5.824, 7.774, 18.672], [6.263, 4.417, 18.435], [3.07, 4.387, 23.8], [4.219, 6.134, 23.369], [0.914, 7.877, 17.934], [5.47, 9.63, 21.777], [1.975, 9.725, 17.998], [6.739, 4.444, 16.462], [7.286, 4.26, 20.16], [0.227, 6.129, 21.786], [7.204, 9.46, 18.073], [0.261, 0.879, 23.739], [7.994, 9.631, 21.983], [6.562, 7.338, 12.967], [0.738, 7.66, 14.231], [7.994, 2.965, 13.918], [9.976, 6.613, 17.19], [1.669, 4.409, 15.744], [3.405, 6.182, 15.533], [4.839, 7.584, 14.205], [8.895, 9.36, 15.981], [10.002, 0.448, 16.443], [9.953, 2.577, 17.82], [8.205, 2.307, 16.093], [7.406, 2.563, 18.338], [9.396, 4.418, 16.149], [4.782, 5.709, 18.886], [4.048, 2.357, 15.134], [1.004, 3.213, 14.245], [6.802, 9.746, 12.71], [5.419, 9.354, 15.8]]}, "structure_after_r2SCAN": {"cell_angstrom": [10.5, 10.5, 29.0], "elements": "Si O Si O O Si Si O Si O O O O Si O Si O O O O Si O Si O O Si Si Si O O O O Si O O Si O O O Si O O O Si O Si O O O O O O O Si Si O O O O O O O Si Si Si O Si O O Si O O Hf Hf Hf Hf Hf O O O Hf Hf O Hf Hf O O O O O O Hf O O O O O O Hf Hf O Hf O O O O O O Hf O O O Hf O Hf O Hf Hf O O O O O Hf O Hf O O O O O Hf Hf O Hf Hf O O O O O O O O La Hg O O O La O Hg O O La O O O Hg Hg O La", "tags": "111100101001000000000101111000010101001010100010101100110001111111110011222122222111221121121212111112121112121222121121221212121221122121112122111111111111111111", "positions_angstrom": [[7.148, 4.762, 9.0], [4.93, 2.591, 11.763], [0.884, 1.837, 11.275], [9.759, 7.279, 12.333], [0.617, 8.298, 5.691], [5.634, 7.336, 8.372], [5.446, 4.061, 11.266], [6.863, 6.361, 8.821], [9.672, 8.479, 11.291], [8.092, 10.269, 7.768], [0.619, 5.64, 5.827], [5.039, 8.133, 9.677], [3.835, 1.949, 5.201], [0.667, 4.243, 6.657], [4.625, 6.351, 7.546], [8.202, 0.136, 6.173], [4.425, 3.103, 7.442], [7.179, 9.641, 5.361], [0.771, 4.534, 8.256], [8.822, 2.155, 8.402], [4.677, 1.736, 8.281], [5.847, 4.072, 9.695], [8.435, 2.931, 7.035], [2.66, 9.38, 9.478], [6.775, 4.531, 12.049], [3.074, 6.213, 11.536], [3.913, 1.465, 11.127], [1.352, 7.004, 6.287], [7.817, 1.752, 6.05], [5.42, 7.312, 5.2], [9.778, 3.491, 6.335], [0.247, 8.608, 10.111], [3.579, 0.453, 5.844], [9.502, 9.92, 12.078], [2.006, 3.444, 6.224], [3.855, 8.95, 10.472], [9.753, 10.49, 5.693], [1.272, 7.04, 7.921], [3.343, 7.844, 11.534], [5.799, 8.831, 5.766], [4.325, 10.367, 11.204], [2.869, 7.014, 5.739], [0.142, 1.74, 12.709], [7.788, 0.97, 8.816], [6.238, 1.427, 8.605], [0.658, 9.84, 6.189], [8.449, 4.425, 9.87], [2.009, 0.063, 5.634], [10.489, 5.847, 10.212], [0.725, 9.852, 7.798], [7.821, 0.598, 10.398], [8.078, 8.492, 10.8], [3.978, 0.544, 7.422], [3.627, 3.347, 6.047], [9.833, 4.442, 10.71], [0.752, 0.678, 10.127], [5.976, 8.555, 7.359], [4.214, 4.76, 5.448], [7.401, 4.099, 7.558], [2.31, 5.84, 12.881], [7.888, 5.437, 14.016], [3.783, 1.869, 9.588], [8.024, 4.12, 13.075], [1.169, 5.887, 9.098], [7.914, 10.007, 11.609], [4.479, 5.336, 11.55], [1.1, 9.787, 9.366], [0.399, 3.217, 10.54], [4.566, 9.791, 5.283], [4.319, 6.324, 5.943], [2.469, 1.782, 11.755], [2.499, 5.889, 10.019], [6.675, 4.091, 21.836], [9.263, 2.337, 22.935], [4.012, 9.34, 22.928], [8.171, 5.73, 16.035], [9.265, 9.337, 22.932], [8.116, 0.591, 23.36], [5.266, 5.838, 21.352], [2.544, 5.84, 21.547], [1.429, 4.09, 21.839], [2.953, 5.877, 19.377], [5.312, 1.103, 16.061], [8.799, 2.629, 19.418], [9.262, 5.836, 22.934], [5.306, 4.093, 23.311], [9.887, 8.894, 18.137], [2.21, 4.037, 19.733], [0.056, 7.592, 23.301], [9.432, 0.652, 19.336], [2.003, 1.925, 17.64], [1.429, 7.591, 21.831], [9.88, 4.252, 19.0], [8.114, 4.09, 23.363], [7.075, 6.087, 17.655], [0.055, 4.086, 23.309], [7.677, 7.697, 15.15], [1.679, 0.544, 19.734], [0.357, 4.246, 17.313], [0.433, 0.475, 17.939], [4.188, 0.596, 19.577], [6.678, 7.585, 21.833], [9.41, 4.4, 12.26], [2.542, 2.342, 21.551], [4.691, 2.709, 18.275], [1.596, 7.543, 15.548], [1.928, 5.746, 17.618], [0.017, 2.332, 21.353], [2.986, 2.205, 19.353], [7.796, 5.836, 21.541], [4.076, 7.582, 19.623], [5.263, 2.348, 21.352], [6.679, 0.59, 21.833], [2.542, 9.341, 21.54], [8.218, 9.443, 19.244], [5.305, 0.592, 23.3], [5.707, 0.718, 18.225], [3.137, 9.367, 19.295], [8.116, 7.583, 23.36], [4.718, 9.368, 17.932], [7.791, 2.342, 21.546], [2.865, 7.594, 23.358], [6.897, 0.445, 19.781], [4.012, 2.342, 22.937], [1.606, 7.527, 19.555], [1.426, 0.59, 21.833], [7.012, 7.871, 19.678], [2.865, 0.589, 23.359], [4.805, 7.314, 16.404], [0.014, 9.341, 21.347], [5.306, 7.591, 23.304], [5.603, 7.402, 18.306], [6.207, 4.131, 18.077], [2.865, 4.093, 23.368], [4.014, 5.841, 22.937], [0.847, 7.624, 17.597], [5.265, 9.336, 21.344], [1.928, 9.409, 17.657], [6.91, 4.084, 16.172], [7.186, 3.966, 19.746], [0.021, 5.836, 21.354], [7.153, 9.714, 17.487], [0.056, 0.585, 23.307], [7.788, 9.338, 21.551], [6.83, 7.158, 12.71], [0.472, 7.402, 13.903], [7.795, 2.666, 13.627], [9.942, 6.263, 16.941], [2.172, 3.712, 15.628], [3.411, 6.114, 15.132], [4.996, 7.448, 13.816], [9.013, 9.161, 15.572], [10.063, 0.294, 16.016], [9.999, 2.325, 17.59], [8.223, 2.068, 15.792], [7.317, 2.201, 17.967], [9.584, 4.111, 15.758], [4.673, 5.457, 18.403], [3.68, 2.43, 15.915], [1.018, 2.83, 14.127], [6.89, 9.741, 12.796], [5.646, 9.154, 15.385]]}, "run_times": ["melt and quench of 2 cells with the learned potential PET-MAD, 64 runs (162 atoms): 2,483 to 5,645 s each on 4 vCPUs (AMD EPYC, Intel Xeon).", "r²SCAN relaxation, 117 runs (162 atoms): 129 to 1,489 s each on 16 vCPUs (AMD EPYC, Intel Xeon).", "HSE06 single point, 3 runs (162 atoms): 426 to 849 s each on 16 vCPUs (AMD EPYC, Intel Xeon)."]}